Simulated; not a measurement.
{"formula": "Rb2Na2PaSe4", "space_group": "C2/m", "property": "refractive index and optical absorption", "method": {"name": "r²SCAN+rVV10 by independent particles, moved to HSE06's gap, without excitons, local fields, phonons or spin–orbit coupling", "program": "dft", "known_error": "We have no test on magnets, and in our tests on 54 other crystals with direct gaps over 1.2 eV, it missed the refractive index measured below the gap by 3% on average."}, "notes": ["Spin–orbit coupling, which is left out, splits a partly filled f shell, and may change the gap and this spectrum markedly.", "The onsets share the error of HSE06's gap. We have no test on such magnets, and in our tests on four magnetic dioxides of actinides HSE06 missed the measured gap by 0.3 eV on average.", "The remaining notes are on the crystal's structure and ground state.", "Few compounds of Pa have been made, so a missing competing phase is likelier than usual.", "A partly filled 5f shell has several states in r²SCAN, and a calculation can end in one that is up to 0.1 eV per atom above the lowest, with another gap and another ranking of the magnetic orders.", "r²SCAN puts the filled 5f levels of protactinium too high and the empty ones too low, so the real gap may be much wider than r²SCAN's.", "With spin–orbit coupling a gap in r²SCAN+rVV10 is usually too narrow, so it needn't be nearer the real one than the gap without.", "r²SCAN+rVV10 can choose the wrong magnetic order, or give one to a crystal that really has none."], "caution": "Some of these results are doubtful; see the notes after them.", "values": {"refractive_index_at_long_wavelengths": 2.04, "electronic_permittivity": 4.14, "refractive_index_at_589_nm": 2.11, "refractive_index_at_589_nm_by_polarisation": {"at 8° from c": 2.05, "nearly perpendicular to the bc plane": 2.14, "along b": 2.15}, "birefringence_at_long_wavelengths": 0.086, "birefringence_at_589_nm": 0.104, "abbe_number": null, "onset_of_direct_absorption_at_1_per_μm_eV": 2.94, "onset_above_band_gap_eV": 0.46, "onset_of_direct_absorption_at_10_per_μm_eV": 4.49, "direct_absorption_at_589_nm_per_μm": 0, "efficiency_of_an_ideal_solar_cell_0.5_μm_thick_by_direct_absorption_percent": 3.3}, "structure": {"cell": {"a": 16.365, "b": 4.428, "c": 8.103, "beta": 111.42}, "sites": [["Rb", "4i", 0.1375, 0, 0.5587], ["Na", "4i", 0.3194, 0, 0.0246], ["Pa", "2a", 0, 0, 0], ["Se", "4i", 0.1882, 0, 0.1829], ["Se", "4i", 0.4946, 0, 0.2345]], "relaxed_in": "r²SCAN+rVV10", "starting_structure": "a calculated one from the Alexandria database"}, "ground_state": {"method": "r²SCAN+rVV10", "program": "dft", "energy_above_hull_meV_per_atom": 46, "magnetic_order": "antiferromagnetic"}, "notes_on_the_results": {"notes": ["Every transition is moved up by 1.56 eV, which makes the least direct gap 2.49 eV, as in HSE06. That is also its band gap, to within 0.02 eV.", "The transition across r²SCAN+rVV10's least direct gap is forbidden or nearly so: its Kane energy 2|p|²/m is under 0.01 eV. No transition at that point up to 3.0 eV higher has a mean Kane energy of 1 eV.", "Direct absorption that is under 1 per μm, but can still matter in a thick piece, begins at the least direct gap of 2.49 eV.", "Some polarisation reaches 1 per μm at 2.85 eV, and each has done so by 3.45 eV. But they don't all reach it at once until 4.16 eV.", "Up to 9 eV, the mean ε₂, smoothed by 0.1 eV, has peaks of 5.0 at 5.2 eV, 5.7 at 6.0 eV and 6.1 at 7.3 eV.", "The mean index rises by 0.0630 from 656 to 486 nm, for an Abbe number of 17.7, which doesn't count, since the crystal absorbs at or near those wavelengths.", "Sunlight (AM1.5G) offers 6.5 mA/cm² above the band gap of 2.48 eV, of which a film 500 nm thick on a mirror, with no reflection at its front, absorbs 1.7. With only the radiative loss of a perfect absorber with that gap, a film's efficiency would be 3.3%. That is as uncertain as the absorption near the edge.", "The shift exceeds the gap that it corrects, so the strength of the absorption near the edge is uncertain. Where that absorption is strong, the index is uncertain too, even at long wavelengths. In a magnet one shift for all transitions is crude, and those within an ion's own shell, which colour many such crystals, are missing. With Pa, spin–orbit coupling could lower the edge by anything from almost nothing to about 1.2 eV, and no value from this spectrum is corrected for that. If p, d or f levels of Pa form a band edge, spin–orbit coupling mixes them, which can brighten a weak or forbidden transition, though not one that parity forbids, and can shrink the spread between polarisations. r²SCAN+rVV10 misplaces the f levels of Pa, so the transitions from or to them are unreliable.", "The remaining notes are on the crystal's structure and ground state.", "The ground state's moments on protactinium are the spins alone, without the orbital moments that spin–orbit coupling brings. The real moments on protactinium, and their order, may be quite different, or they may vanish."]}, "run_times": {"this_property": ["HSE06 single point with band energies, 2 runs (18 atoms, 3×3×3 k-mesh, bands at 9 k-points, spin-polarised): 14 to 16 min each on 32 vCPUs (Intel Xeon).", "PBEsol+U single point, with its SCF unconverged (18 atoms, 8 k-points, spin-polarised): 1.7 min on 4 vCPUs (Intel Xeon).", "PBEsol+U single point, 2 runs (18 atoms, 8 k-points, spin-polarised): 24 to 63 s each on 4 vCPUs (Intel Xeon).", "PBEsol+U search for the lowest filling of the orbitals (18 atoms, 8 k-points, spin-polarised, light settings): 5.6 min on 4 vCPUs (Intel Xeon).", "r²SCAN+rVV10 single point with independent-particle optics, 2 runs (18 atoms, 98 k-points, spin-polarised): 4.0 min (1 k-point for the optics, 53 empty bands) and 1.8 h (120 empty bands, k·p interpolation between the k-points) on 16 vCPUs (Intel Xeon).", "Together these used 46 vCPU-hours."]}}